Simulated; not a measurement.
{"formula": "BaSeO4", "space_group": "P2_1/c", "property": "elastic stiffness", "method": {"name": "r²SCAN, from the stresses under strains of about 1% with the atoms relaxed, at 0 K", "program": "dft", "known_error": "In our tests of r²SCAN on semiconductors and insulators without moments, the bulk modulus was typically 6% from the measured one (167 crystals), and the shear modulus 4%, mostly too high (57)."}, "notes": ["The constants are the independent ones, in Voigt's notation, with x along a and y in the plane of a and b.", "The first three moduli are a polycrystal's, as Hill's means of Reuss's and Voigt's bounds, and they give the sound speeds and the Debye temperature. The hydrostatic bulk modulus is a single crystal's, in the limit of zero pressure. The minimum conductivity is Cahill's estimate of what vibrations alone would carry in the same solid fully disordered, at high temperature, and isn't the crystal's.", "An elastically stable crystal can still have unstable vibrations.", "The remaining notes are on the crystal's structure and ground state.", "The gap in r²SCAN is typically 20 to 30% too narrow, by our tests."], "values": {"bulk_modulus_GPa": 52.2, "shear_modulus_GPa": 23.6, "young_modulus_GPa": 61.5, "poisson_ratio": 0.3, "elastically_stable": true, "elastic_constants_GPa": {"C11": 113, "C12": 29.5, "C13": 26.7, "C22": 98.4, "C23": 32.0, "C33": 91.2, "C44": 21.0, "C55": 15.7, "C66": 19.3, "C15": -1.4, "C25": -4.6, "C35": -8.5, "C46": -4.5}, "density_g_per_cm3": 4.68, "hydrostatic_bulk_modulus_GPa": 51.2, "bulk_modulus_bounds_GPa": [51.2, 53.2], "shear_modulus_bounds_GPa": [21.7, 25.5], "universal_anisotropy_index": 0.9, "bulk_over_shear_modulus": 2.21, "young_moduli_along_x_y_z_GPa": [100, 83.1, 74.8], "linear_compressibilities_along_x_y_z_per_TPa": [5.45, 6.31, 7.76], "longitudinal_sound_speed_km_per_s": 4.23, "transverse_sound_speed_km_per_s": 2.25, "mean_sound_speed_km_per_s": 2.51, "debye_temperature_K": 293, "minimum_lattice_thermal_conductivity_W_per_m_K": 0.75}, "structure": {"cell": {"a": 7.165, "b": 7.687, "c": 9.114, "beta": 127.55}, "sites": [["Ba", "4e", 0.1774, 0.1618, 0.2809], ["Se", "4e", 0.3027, 0.6693, 0.1897], ["O", "4e", 0.1149, 0.6672, 0.6192], ["O", "4e", 0.2013, 0.5109, 0.2441], ["O", "4e", 0.3119, 0.6197, 0.018], ["O", "4e", 0.4272, 0.2225, 0.1359]], "relaxed_in": "r²SCAN", "starting_structure": "a calculated one from the Alexandria database"}, "ground_state": {"method": "r²SCAN", "program": "dft", "energy_above_hull_meV_per_atom": 6, "magnetic_order": "none"}, "notes_on_the_results": {"notes": ["The remaining notes are on the crystal's structure and ground state.", "The crystal lies 6 meV per atom above another structure of this formula, a measured one (COD 8102886) in space group Pnma."]}, "run_times": {"this_property": ["r²SCAN relaxation in a fixed cell for the elastic constants, 9 runs (24 atoms, 48 k-points): from 11 s (3 steps) to 36 s (5 steps) on 16 vCPUs, summing to 3.3 min."]}}